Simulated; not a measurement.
{"formula": "Ca2FePtO6", "space_group": "P2_1/c", "property": "magnetic ground state among collinear orders", "method": {"name": "r²SCAN", "program": "dft", "known_error": "On oxides and halides that come out as metals without a U in our tests, it told rightly whether a magnet has a net moment or is an antiferromagnet in 25 of 44, and gave moments to 32 of 38 that have no magnetic order. Its competing phases and elements may have used any of our builds. Put on one zero, their energies agreed within 0.13 meV per atom in nine of ten, but about one magnetic run in fifty ended in another state."}, "notes": ["The moments are spins alone, and a site's is that within a sphere whose radius is about 0.4 of its atom's shortest bond.", "A label such as O2 counts that element's sites, in the structure's order.", "The values with spin–orbit coupling rest on a further run, with no atom moved and the spins started along c. All the others leave it out.", "Plain r²SCAN's moments in the antiferromagnetic metals that we tested were about right where the measured ones are large, but 1 to 2 μB too high where those are about 2 μB or less. Plain r²SCAN also gives moments, small or large, to many metals that have no magnetic order.", "Without a U, r²SCAN can turn an insulating oxide or halide with moments into a metal."], "caution": "Some of these results are doubtful; see the notes after them.", "values": {"magnetic_order": "antiferromagnetic", "kind_of_order_is_decided_in_this_method": true, "net_moment_μB_per_formula_unit": 0.0, "site_moments_μB": {"Fe": [3.36, -3.36], "O2": [0.07, -0.07], "O3": [0.05, -0.05]}, "with_spin_orbit": {"sizes_of_spin_moments_μB": {"Fe": 3.4}}, "without_it_on_the_same_k_points": {"sizes_of_spin_moments_μB": {"Fe": 3.36}}, "list_of_orders": [{"order": "the ground state's order (spins opposed in all of the Fe–Fe pairs at 5.34 Å, all at 5.39 Å, none at 5.40 Å and all at 7.46 Å)", "energy_meV_per_magnetic_atom": -54}, {"order": "spins opposed in none of the Fe–Fe pairs at 5.34 Å, all at 5.39 Å, all at 5.40 Å and all at 7.46 Å", "energy_meV_per_magnetic_atom": -53}, {"order": "spins opposed in half of the Fe–Fe pairs at 5.34 Å, none at 5.39 Å, half at 5.40 Å and all at 7.46 Å", "energy_meV_per_magnetic_atom": -53}, {"order": "spins opposed in half of the Fe–Fe pairs at 5.34 Å, none at 5.39 Å, half at 5.40 Å and none at 7.46 Å", "energy_meV_per_magnetic_atom": -46}, {"order": "parallel spins", "energy_meV_per_magnetic_atom": 0}]}, "structure": {"cell": {"a": 5.381, "b": 5.543, "c": 9.175, "beta": 125.19}, "sites": [["Ca", "4e", 0.2652, 0.0583, 0.7509], ["Fe", "2a", 0, 0, 0], ["Pt", "2d", 0.5, 0, 0.5], ["O", "4e", 0.1502, 0.0271, 0.2438], ["O", "4e", 0.2438, 0.7055, 0.0473], ["O", "4e", 0.3449, 0.1996, 0.0454]], "relaxed_in": "r²SCAN", "starting_structure": "a calculated one from the Alexandria database"}, "ground_state": {"method": "r²SCAN", "program": "dft", "energy_above_hull_meV_per_atom": 47}, "notes_on_the_results": {"notes": ["By their coarse meshes of k-points, the list's energies can be several meV off.", "Spins are opposed in all of the Fe–Fe pairs at 5.36 Å and in all at 5.38 Å. The spins form alternating (1 0 −2) layers, 4.3 Å apart.", "This is the lowest state found from 12 collinear starts. The list's distances and energies, per Fe, are from rougher runs with fewer k-points, on the structure relaxed from parallel spins. With the two compared states relaxed and with the full k-points, this state lies 57 meV per Fe below parallel spins. The list leaves out further states, from −21 up."]}}